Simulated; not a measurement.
{"formula": "Ni3Cr(PO4)4", "space_group": "Pm", "property": "orbital make-up of the electronic states", "method": {"name": "r²SCAN+U (U = 2.4 eV on Ni and 1 eV on Cr), with Löwdin's projections of the states", "program": "our DFT code", "known_error": "In our tests on eleven compounds of Cr to Ni, VASP's U, which acts on other orbitals than our DFT code's, gave the d states 1 to 9 points more of the valence edge, in one made the lowest empty state another band's, and moved the d states' centre up by up to 0.4 eV and the anion's p down by up to 0.6 in the five where those were compared, while another choice of orbitals often changes a share by 10 to 60% of itself."}, "notes": ["Our DFT code projects the states on free atoms' orbitals, made orthogonal by Löwdin's method, and our own script averages over energy, so counts and shares are approximate.", "A shell's centre is the mean energy of the middle 80% of its filled states, over all its element's atoms, and its marks are the means around their 10% and 90% points. Its count includes its share of the bonds, so a formally empty shell has one too.", "What a shell has below the lowest energy that is counted, as in the 2s bands of N, O and F, is left out, so its count can be short.", "Energies are from the Fermi level, and states are counted down to −12 eV. A shell may have gaps between its marks, so its centre is a mean and needn't be a level. Weight in a distant band can pull a mark far out, and the centre too.", "The U lowers the filled states of the shell that it acts on and raises the empty ones, so these figures depend on its size.", "Densities of states are of both spins, and are converged to about 5%, except beside narrow peaks and in dips. Those at the Fermi level are averaged over about 0.1 eV, so beside a steep edge they take in its tail.", "The rest of the states lies in shells that aren't named, such as most elements' outer s, or in no orbital, as between the atoms. Most metals' empty p shells aren't projected on, so their neighbours' counts and shares take in part of that weight.", "The remaining notes are on the crystal's structure and ground state.", "r²SCAN+U can choose the wrong magnetic order, or give one to a crystal that really has none."], "caution": "The crystal's structure or ground state is in some doubt; see the notes after the results.", "values": {"filled_shells": {"Ni 3d": {"electrons_per_atom": 8.1, "centre_eV": -3.09, "lower_mark_eV": -5.7, "upper_mark_eV": -1.1}, "Cr 3d": {"electrons_per_atom": 3.9, "centre_eV": -3.27, "lower_mark_eV": -6.7, "upper_mark_eV": -0.5}, "P 3p": {"electrons_per_atom": 1.0, "centre_eV": -5.54, "lower_mark_eV": -6.9, "upper_mark_eV": -2.3}, "O 2p": {"electrons_per_atom": 5.0, "centre_eV": -3.47, "lower_mark_eV": -7.0, "upper_mark_eV": -0.8}}, "states_at_the_fermi_level_per_eV_per_atom": 0.1, "mean_states_per_eV_per_atom_in_ranges_from_the_fermi_level": {"−1.5 to 0 eV": 0.64, "−0.3 to 0 eV": 0.25, "0 to 0.3 eV": 0.13, "0 to 1.5 eV": 0.083}, "shares_at_the_fermi_level_percent": {"O 2p": 69, "Ni 3d": 14, "Cr 3d": 13, "P 3p": 1, "the rest": 3}, "states_at_the_fermi_level_per_eV_per_atom_of_its_element": {"Ni 3d": 0.12, "Cr 3d": 0.33, "P 3p": 0.004, "O 2p": 0.11}}, "structure": {"cell": {"a": 4.691, "b": 5.647, "c": 9.691, "beta": 90.4}, "sites": [["Ni", "1a", 0, 0, 0], ["Ni", "1a", 0.3805, 0, 0.5006], ["Ni", "1b", 0.5029, 0.5, 0.9539], ["Cr", "1b", 0.8853, 0.5, 0.4524], ["P", "1a", 0.5506, 0, 0.8201], ["P", "1a", 0.853, 0, 0.3123], ["P", "1b", 0.0561, 0.5, 0.1333], ["P", "1b", 0.319, 0.5, 0.6375], ["O", "1a", 0.17, 0, 0.3305], ["O", "1a", 0.2291, 0, 0.8383], ["O", "1a", 0.6078, 0, 0.667], ["O", "1a", 0.7609, 0, 0.1634], ["O", "1b", 0.1124, 0.5, 0.289], ["O", "1b", 0.2659, 0.5, 0.7907], ["O", "1b", 0.6339, 0.5, 0.6062], ["O", "1b", 0.7334, 0.5, 0.1156], ["O", "2c", 0.156, 0.2947, 0.5601], ["O", "2c", 0.2085, 0.2893, 0.0614], ["O", "2c", 0.7097, 0.2146, 0.3936], ["O", "2c", 0.7052, 0.2111, 0.8938]], "relaxed_in": "r²SCAN+U (U = 2.4 eV on Ni and 1 eV on Cr)", "starting_structure": "a calculated one from the Alexandria database"}, "ground_state": {"method": "r²SCAN+U", "program": "our DFT code", "energy_above_hull_meV_per_atom": 108, "magnetic_order": "ferromagnetic"}, "notes_on_the_results": {"notes": ["Within 1.5 eV of the Fermi level the density of states, per eV and atom and averaged over about 0.1 eV, is highest (0.87) at −1.15 eV. Within 1.5 eV of the Fermi level it is lowest (0.000) at +1.35 eV.", "The remaining notes are on the crystal's structure and ground state.", "The electrons with a U may settle in several states, and this is the lowest that a search found in this cell.", "The crystal comes out as a metal with its U, which suits insulators: a U favours moments, and an order of charges or orbitals that would open a gap can be missed."]}, "run_times": {"this_property": ["Our DFT code, r²SCAN+U single point with density of states (24 atoms, 224 k-points, 1,176-point k-mesh for the density of states, spin-polarised): 5.5 min on 16 vCPUs (AMD EPYC)."]}}